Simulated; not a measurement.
{"formula": "Co3S4", "space_group": "Fd-3m", "property": "surface energy and band edges", "of": {"face": "(3 1 1)", "terminations": ["Co, with 3 S at 0.63 Å beneath it as cut", "3 S, with S at 0.25 Å beneath it as cut"]}, "method": {"name": "r²SCAN on a slab", "program": "dft", "known_error": "Magnets with a gap are untested, and on ten faces of other crystals ionisation energies were on average 0.8 eV too low in r²SCAN and 0.4 eV off in HSE06, and up to 1.7 and 1.1 too low."}, "notes": ["Those differ slightly, which adds to the error of any difference between the runs, and can by itself fail a check.", "The slab was started in the crystal's magnetic order, and no other was tried at the face.", "The band edges given are the crystal's own.", "The surface stress is rough: in our test on one face of a metal, it went from 0.8 to 1.9 N/m with the mesh and the thickness.", "The moments are sizes, for each element's outermost atoms, however deep those lie. Each is within a sphere whose radius is about 0.4 of its atom's shortest bond, so a change in that bond at the face changes the value by that alone.", "The cut breaks 14.9 Co–S (2.24 to 2.26 Å) bonds per nm², for the two new faces together.", "The slab's two sides differ, so its energy and stress are their means, and any pair of numbers is in the order of the terminations.", "The slab's atoms weren't shaken in DFT, so any distortion that orders the orbitals at the face may have been missed. In our tests with a U on six faces whose ions have a choice of orbitals, shaking lowered two surface energies, by 12 and 23%.", "The slab is bare and stoichiometric. A learned potential (PET-OMat) chose its cut and starting positions, from which r²SCAN relaxed it, with its middle held. A reconstruction may have been missed.", "The remaining notes are on the crystal's structure and ground state.", "r²SCAN's large moments can open a gap in a chalcogenide or pnictide of Fe, Co or Ni that is really a metal, as FeSe is, though a real gap may also be over twice as wide.", "r²SCAN can choose the wrong magnetic order, or give one to a crystal that really has none."], "caution": "Some of these results are doubtful; see the notes after them.", "values": {"mean_surface_energy_J_per_m2": 1.09, "ionisation_energy_eV": [5.51, 5.78], "electron_affinity_eV": [5.03, 5.3], "work_function_eV": [5.11, 5.38], "mean_tensile_surface_stress_averaged_over_directions_N_per_m": 0.1, "outer_atoms_move_out_from_slab_middle_A": [{"Co": -0.6}, {"S": {"least": -0.29, "greatest": 0.01}}], "moment_within_spheres_of_topmost_atoms_μB": [{"Co": 2.07}, {"Co": 2.08}], "their_moment_within_spheres_in_the_crystal_μB": [{"Co": 0.0}, {"Co": 2.0}]}, "structure": {"origin_choice": 2, "cell": {"a": 9.446}, "sites": [["Co", "8a", 0.125, 0.125, 0.125], ["Co", "16d", 0.5, 0.5, 0.5], ["S", "32e", 0.2618, 0.2618, 0.2618]], "relaxed_in": "r²SCAN", "starting_structure": "a measured one from the Crystallography Open Database", "slab": {"atoms": 84, "thickness_A": 17.1, "surface_cell": {"a": 6.68, "b": 11.57, "gamma": 106.8}}}, "ground_state": {"method": "r²SCAN", "program": "dft", "energy_above_hull_meV_per_atom": 0, "magnetic_order": "antiferromagnetic"}, "notes_on_the_results": {"notes": ["The slab has no gap. That may be because its faces have states of their own or charge passes between them, but also because its d or f electrons have filled other orbitals than in the crystal, so all its values are doubtful.", "A calculation of the band edges in HSE06 failed.", "Another cut of this face gives 1.12 J/m², as the mean of its two sides."]}, "run_times": {"this_property": ["The learned potential PET-OMat, first guess at the structure, which DFT may not use (14 atoms): 10 s on 4 vCPUs (AMD EPYC).", "The learned potential PET-OMat, screening and relaxations of candidate slabs, 4 runs: from 61 s (at most 96 atoms, 1 face) to 4.6 min (at most 96 atoms, 7 faces) on 16 vCPUs (Intel Xeon), summing to 11 min.", "r²SCAN single point, 24 runs (spin-polarised): from 24 s (42 atoms, 9 k-points, cell with vacuum) to 18 min (84 atoms, 15 k-points, cell with vacuum) on 16 vCPUs (AMD EPYC), summing to 2.2 h.", "r²SCAN single point, 2 runs (14 atoms, spin-polarised): 58 s (200 k-points) and 69 s (180 k-points) on 4 vCPUs (AMD EPYC).", "r²SCAN single point, 7 runs (spin-polarised, cell with vacuum): from 8.3 min to 29 min (both of those: 84 atoms, 45 k-points) on 32 vCPUs, summing to 1.8 h.", "r²SCAN relaxation in a fixed cell, 15 runs (spin-polarised, cell with vacuum): from 1.8 min (42 atoms, 16 k-points, 8 steps) to 17 min (84 atoms, 24 k-points, 7 steps) on 16 vCPUs (AMD EPYC), summing to 1.7 h.", "r²SCAN relaxation in a fixed cell, 2 runs (spin-polarised, cell with vacuum): 7.3 min (84 atoms, 24 k-points, 6 steps) and 10 min (140 atoms, 18 k-points, 5 steps) on 32 vCPUs (AMD EPYC).", "HSE06 single point with band energies (14 atoms, 3×3×3 k-mesh, bands at 3 k-points, spin-polarised): 58 s on 16 vCPUs (AMD EPYC).", "r²SCAN single point with band energies, 2 runs (14 atoms, bands at 1 k-point, spin-polarised): 7 s (3×3×3 k-mesh) and 16 s (5×5×5 k-mesh) on 4 vCPUs (AMD EPYC).", "HSE06 single point, with its SCF unconverged, 2 runs (42 atoms, 9 k-points, spin-polarised, cell with vacuum): 7.1 to 15 min each on 16 vCPUs (AMD EPYC).", "HSE06 single point, with its SCF unconverged, 5 runs (spin-polarised, cell with vacuum): from 6.1 min (56 atoms, 6 k-points) to 47 min (84 atoms, 9 k-points) on 32 vCPUs, summing to 94 min.", "HSE06 single point, out of memory (84 atoms, 9 k-points, spin-polarised, cell with vacuum): 53 s on 32 vCPUs (AMD EPYC).", "HSE06 single point, unfinished, 3 runs (6 k-points, spin-polarised, cell with vacuum): from 5.0 h (84 atoms) to 5.0 h (56 atoms) on 32 vCPUs (AMD EPYC), summing to 15 h.", "HSE06 single point (56 atoms, 6 k-points, spin-polarised, cell with vacuum): 5.0 h on 32 vCPUs (AMD EPYC).", "r²SCAN relaxation in a fixed cell (84 atoms, 24 k-points, spin-polarised, cell with vacuum, 5 steps): 70 min on 32 vCPUs (AMD EPYC).", "r²SCAN single point (84 atoms, 45 k-points, spin-polarised, cell with vacuum): 1.7 h on 32 vCPUs (AMD EPYC).", "Together these used 919 vCPU-hours.", "These runs were for 6 cuts of its faces together."]}}